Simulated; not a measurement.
{"formula": "Zr4Mn2In5", "space_group": "P2/m", "property": "magnetocrystalline anisotropy and orbital moments", "method": {"name": "r²SCAN with spin–orbit coupling, in the projected form, by second variation, summed by tetrahedra", "program": "dft", "known_error": "On 20 ferromagnetic metals in our tests, given their measured structures and orders, it had the measured easy direction for 16 and the anisotropy constant within a factor of two for 10, but another order can reverse its sign. r²SCAN has no unique form for spins that can tilt. On 60 random magnets with small cells, in the DFT code but with smearing, older PAW data and coarser k-meshes, the spin–orbit part in its multicollinear form, which we trust less, differed from the projected form's by a median of 21%, and had the other sign for 6. In the projected form, second variation came within 10% of self-consistent runs for 56 of the 58 of those that had both."}, "notes": ["The anisotropy is for 0 K, and includes the dipolar energy. We haven't tested the orbital moments against measurements.", "An element's sites are numbered as they come in the structure.", "The remaining notes are on the crystal's structure and ground state.", "r²SCAN can give a metal moments that are too large, or that the real one lacks, and can choose the wrong order."], "caution": "Some of these results are doubtful; see the notes after them.", "values": {"anisotropy_constant_MJ_per_m3": 0.034, "anisotropy_energy_meV_per_magnetic_atom": 0.025, "easy_axis": "[0.04 0 1]", "hard_axis": "[1 0 0.04]", "direction_is_clear_of_the_k_point_error": false, "spin_magnetisation_T": 0.24, "orbital_moments_μB": {"spins along [0.04 0 1]": {"Zr1": -0.017, "Zr2": -0.015, "Mn": 0.002}, "spins along b": {"Zr1": -0.009, "Zr2": -0.011, "Mn": 0.005}}}, "structure": {"cell": {"a": 7.559, "b": 3.334, "c": 9.276, "beta": 94.87}, "sites": [["Zr", "2m", 0.2785, 0, 0.5618], ["Zr", "2m", 0.318, 0, 0.142], ["Mn", "2n", 0.4284, 0.5, 0.369], ["In", "1b", 0, 0.5, 0], ["In", "2n", 0.0479, 0.5, 0.3262], ["In", "2n", 0.3389, 0.5, 0.8542]], "relaxed_in": "r²SCAN", "starting_structure": "a calculated one from the Open Quantum Materials Database"}, "ground_state": {"method": "r²SCAN", "program": "dft", "energy_above_hull_meV_per_atom": 53, "magnetic_order": "ferromagnetic"}, "notes_on_the_results": {"notes": ["Spin–orbit coupling is added to the collinear state by second variation. In r²SCAN the spin moments within atomic spheres are Zr1 −0.29, Zr2 −0.22, Mn 3.15 μB.", "The easiest direction comes out as [0.04 0 1]. Spins along b cost 0.0249 meV per magnetic atom more, and along [1 0 0.04], the hardest, 0.0546. The barrier between the first two is K = 0.0343 MJ/m³, to within about 0.0225 from the k-points and how they are summed. K is too near its error, so which direction is easier isn't settled.", "In meV per magnetic atom, the energy along b less that along [0.04 0 1] is made of +0.042 from spin–orbit coupling in second variation with smearing, −0.005 from removing the smearing and −0.013 from the dipolar fields between the atoms (without a sample's shape). Half the change in each element's spin–orbit energy is Zr +0.027, Mn +0.009, In +0.012. That splits what two elements cause together equally between them, and would add up to the first part if second order were exact.", "Orbital moments are means over a site's atoms, projected on orthogonalised (Löwdin) atomic orbitals, in second variation, and positive where parallel to the atom's spin.", "The anisotropy field 2|K|/M would be 0.355 T and the hardness 0.85, but no field, magnetic hardness or energy product is given as a value, since K's sign isn't settled.", "The dipolar part is summed over the spin density of the run without spin–orbit coupling. It leaves out each atom's field on itself, taking an atom to be all the points that lie nearest to it. With touching spheres as the atoms, it would be −0.0132 meV per magnetic atom, in place of −0.0128.", "In its projected form, r²SCAN sees the spin density only along the direction that is being tested, so a tilt of the spins away from that direction has no exchange field.", "The finest k-mesh has 1,440 points. The directions' energies are summed on it by tetrahedra, which have no smearing but converge more slowly with the k-mesh. The density, the spin and orbital moments and the elements' shares have a Gaussian smearing of 0.1 eV. The PAW data and the cutoff, of 528 eV, are the defaults of the DFT code."]}, "run_times": {"this_property": ["r²SCAN single point (11 atoms, 180 k-points, spin-polarised): 22 s on 8 vCPUs (Intel Xeon).", "NumPy and SciPy, dipolar sum over the spin density: 4 s on 8 vCPUs (Intel Xeon).", "r²SCAN single point with force-theorem magnetic anisotropy, continued from the converged state (11 atoms, 180 k-points, 1,440-point k-mesh for the non-self-consistent bands, spin-polarised): 3.3 min on 8 vCPUs (Intel Xeon).", "Together these used 30 vCPU-minutes."]}}